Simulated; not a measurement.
{"formula": "TiSn3O8", "space_group": "Immm", "property": "effective masses", "method": {"name": "r²SCAN without spin–orbit coupling or phonons, as the bare bands' conductivity masses, averaged over each edge's carriers at 300 K", "program": "The DFT code and BoltzTraP2 26.3.1", "known_error": "In our tests against HSE06 with spin–orbit coupling, r²SCAN's mean masses were 8% off for the electrons of 12 semiconductors and 13% off for the holes of nine, which were mostly too light."}, "notes": ["A carrier's mass is the harmonic mean over directions.", "The distance to the next band is the least at one k-point, among the states within 0.1 eV of the edge.", "Coordinates of k are in the reciprocal axes of the conventional cell.", "The remaining notes are on the crystal's structure and ground state.", "The gap in r²SCAN is typically 20 to 30% too narrow, by our tests."], "caution": "Some of these results are doubtful; see the notes after them.", "structure": {"cell": {"a": 6.291, "b": 6.669, "c": 6.681}, "sites": [["Ti", "2a", 0, 0, 0], ["Sn", "2b", 0, 0.5, 0.5], ["Sn", "4f", 0.2492, 0.5, 0], ["O", "4g", 0, 0.2997, 0], ["O", "4h", 0, 0.1964, 0.5], ["O", "8m", 0.2392, 0, 0.1906]], "relaxed_in": "r²SCAN", "starting_structure": "an ordered model of a disordered alloy, made by putting other elements into a structure from the Materials Project or the Crystallography Open Database and relaxing it with the learned potential PET-OMat"}, "values": {"electron_mass_mₑ": 1.4, "electron_masses_by_direction_mₑ": {"along a": 0.81, "along b": 2.0, "along c": 2.3}, "electron_density_of_states_mass_mₑ": 1.5, "effective_density_of_conduction_states_at_300_K_per_cm3": 4.5e+19, "conduction_bottom_at": "zone-boundary point k = (0, 0, 1)", "distance_to_the_next_conduction_band_eV": 0.43, "hole_mass_mₑ": 1.7, "hole_masses_by_direction_mₑ": {"along b": 1.5, "along c": 1.6, "along a": 2.0}, "hole_density_of_states_mass_mₑ": 1.6, "effective_density_of_valence_states_at_300_K_per_cm3": 5.2e+19, "valence_top_at": "Γ", "distance_to_the_next_valence_band_eV": 0.53}, "ground_state": {"method": "r²SCAN", "program": "dft", "energy_above_hull_meV_per_atom": 28, "magnetic_order": "none"}, "notes_on_the_results": {"notes": ["HSE06 puts the conduction bottom at Γ, so the electrons' masses may differ from these."]}, "run_times": {"this_property": ["r²SCAN single point with band energies (12 atoms, 4×4×4 k-mesh, bands at 71 k-points): 8 s on 4 vCPUs (AMD EPYC).", "r²SCAN single point with band energies, 4 runs (12 atoms, 4×4×4 k-mesh): from 6 s to 9 s (both of those: bands at 320 k-points) on 16 vCPUs (AMD EPYC), summing to 30 s.", "BoltzTraP2, band interpolation and Boltzmann transport (12 atoms, 2 bands, 499 irreducible k-points): 4 s on 4 vCPUs (Intel Xeon).", "Together these used 8.8 vCPU-minutes."]}}